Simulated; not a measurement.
{"formula": "NbAl3", "space_group": "I4/mmm", "property": "surface energy and work function", "of": {"face": "(1 0 1)", "termination": "half a plane of Al, with Al at 0.88 Å and Nb at 1.75 Å beneath it as cut"}, "method": {"name": "r²SCAN on a slab", "program": "dft", "known_error": "In our r²SCAN tests, work functions were 0.2 eV too low on average and up to 0.7 (37 faces of 16 crystals), and five elements' mean surface energies within 21% of measurement; compounds' are untested."}, "notes": ["The surface stress is rough: in our test on one face of a metal, it went from 0.8 to 1.9 N/m with the mesh and the thickness.", "The cut leaves half of one plane on each side, and a face that ends in a whole plane can have very different values.", "The cut breaks 33.3 Al–Al (2.71 to 2.88 Å) and 22.2 Nb–Al (2.71 to 2.88 Å) bonds per nm², for the two new faces together.", "The slab is bare and stoichiometric. A learned potential (PET-OMat) chose its cut and starting positions, from which r²SCAN relaxed it. A reconstruction may have been missed, and no other thickness was tried."], "values": {"surface_energy_J_per_m2": 2.1, "work_function_eV": 4.44, "tensile_surface_stress_averaged_over_directions_N_per_m": 1.7, "outer_atoms_move_out_from_slab_middle_A": {"Al": -0.15}}, "structure": {"cell": {"a": 3.834, "c": 8.577}, "sites": [["Nb", "2a", 0, 0, 0], ["Al", "2b", 0, 0, 0.5], ["Al", "4d", 0, 0.5, 0.25]], "relaxed_in": "r²SCAN", "starting_structure": "a calculated one from the Materials Project", "slab": {"atoms": 32, "thickness_A": 14.0, "surface_cell": {"a": 5.07, "b": 7.43, "gamma": 107.0}}}, "ground_state": {"method": "r²SCAN", "program": "dft", "energy_above_hull_meV_per_atom": 0, "magnetic_order": "none"}, "notes_on_the_results": {"notes": ["Another cut of this face gives 2.29 J/m², as the mean of its two sides."]}, "run_times": {"this_property": ["The learned potential PET-OMat, screening and relaxations of candidate slabs, 3 runs (at most 112 atoms): from 21 s (1 face) to 87 s (13 faces) on 16 vCPUs (AMD EPYC), summing to 2.2 min.", "r²SCAN relaxation in a fixed cell, 4 runs (cell with vacuum): from 38 s (16 atoms, 100 k-points, 5 steps) to 85 s (16 atoms, 100 k-points, 6 steps) on 16 vCPUs (AMD EPYC), summing to 4.3 min.", "r²SCAN single point, 4 runs: from 19 s (16 atoms, 225 k-points, cell with vacuum) to 39 s (32 atoms, 88 k-points, cell with vacuum) on 16 vCPUs (AMD EPYC), summing to 1.7 min.", "r²SCAN single point, 4 runs: from 9 s (4 atoms, 3,600 k-points) to 31 s (16 atoms, 225 k-points, cell with vacuum) on 4 vCPUs, summing to 90 s.", "Together these used 2.3 vCPU-hours.", "These runs were for 4 cuts of its faces together."]}}